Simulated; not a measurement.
{"series": "CH3CH(CH3)CH3* → CH3CH(CH2)CH3* + H* (CH3CH(CH2)CH3 is isobutyl, C4H9), on the clean faces of conductors", "what_changes": "the face", "about": "These values are gathered from the members' own records, and the series may have further members that aren't given here. A pair of members is compared in the methods that have both. The methods disagree on it if two put it in opposite orders, each by more than any stated margin, and it's otherwise too close to tell if one is within that margin. Signs are counted likewise. A percentage is null where the mean size is within the margin. Agreement between methods doesn't show that they're right.", "quantities": [{"quantity": "the reaction's energy, in eV", "methods_and_checks": ["Plane-wave PAW DFT. rev-vdW-DF2 made the structures and vibrations, from starts that learned potentials proposed, and r²SCAN+rVV10, optB88-vdW and RPBE are single points on those structures. optB88-vdW is close kin to rev-vdW-DF2, so their agreement shows little, and RPBE has no dispersion, so it binds large fragments too weakly. A star marks what is adsorbed. Each fragment is alone in its cell on a clean face, where a film that grows is crowded and rough. Energies are electronic, with no zero-point energy unless they say so. Against 9 binding energies of H, O and small molecules on Ru, Rh and Ir, derived from measurements, the mean absolute error was 0.33 eV (29% of the mean size) in rev-vdW-DF2, 0.49 (43%) in r²SCAN+rVV10, 0.33 (29%) in optB88-vdW and 0.29 (25%) in RPBE. In rev-vdW-DF2, all of them were too strong. RPBE's error is mostly that of NH₃ and two alkanes, which it binds too weakly or not at all. In rev-vdW-DF2, 7 differences between them of over 0.2 eV (0.61 on average) were 25% off, and 100% had the right sign. So rev-vdW-DF2 missed our pass mark (0.2 eV and 25%, with differences under 50% off and 85% right in sign). Trends between faces are barely tested. No measured case had a halogen, a precursor or a large ligand, or was on Mo or a compound."], "members": [{"member": "Al₃Sc(111)", "rev-vdW-DF2": 0.15, "r²SCAN+rVV10": 0.09, "optB88-vdW": 0.2, "RPBE": 0.56}, {"member": "Al₃Ta(110)", "rev-vdW-DF2": 0.6, "r²SCAN+rVV10": 0.68, "optB88-vdW": 0.57, "RPBE": 0.73}, {"member": "Al₃Ti(110)", "rev-vdW-DF2": 0.57, "r²SCAN+rVV10": 0.61, "optB88-vdW": 0.57, "RPBE": 0.81}, {"member": "CoAl(110)", "rev-vdW-DF2": -0.19, "r²SCAN+rVV10": -0.36, "optB88-vdW": 0.0, "RPBE": 0.15}, {"member": "D0₂₃-ZrAl₃(110)", "rev-vdW-DF2": 0.19, "r²SCAN+rVV10": 0.19, "optB88-vdW": 0.19, "RPBE": 0.38}, {"member": "IrAl(110)", "rev-vdW-DF2": 0.05, "r²SCAN+rVV10": -0.01, "optB88-vdW": 0.15, "RPBE": 0.25}, {"member": "NiAl(100)", "rev-vdW-DF2": -0.56, "r²SCAN+rVV10": -0.62, "optB88-vdW": -0.61, "RPBE": -0.29}, {"member": "NiAl(110)", "rev-vdW-DF2": 0.73, "r²SCAN+rVV10": 0.57, "optB88-vdW": 0.82, "RPBE": 1.06}, {"member": "Ni₂Al₃(10-11)", "rev-vdW-DF2": -0.37, "r²SCAN+rVV10": -0.43, "optB88-vdW": -0.42, "RPBE": -0.18}, {"member": "RhAl(110)", "rev-vdW-DF2": 0.39, "r²SCAN+rVV10": 0.35, "optB88-vdW": 0.5, "RPBE": 0.62}, {"member": "RuAl(100)", "rev-vdW-DF2": 0.11, "r²SCAN+rVV10": 0.34, "optB88-vdW": 0.03, "RPBE": 0.25}, {"member": "RuAl(110)", "rev-vdW-DF2": -0.17, "r²SCAN+rVV10": -0.4, "optB88-vdW": 0.05, "RPBE": 0.25}, {"member": "γ-TiAl(110)", "rev-vdW-DF2": 0.22, "r²SCAN+rVV10": 0.24, "optB88-vdW": 0.22, "RPBE": 0.43}, {"member": "η₂-CuAl(001)", "rev-vdW-DF2": -0.01, "r²SCAN+rVV10": 0.06, "optB88-vdW": -0.1, "RPBE": 0.2}, {"member": "θ-CuAl₂(001)", "rev-vdW-DF2": 0.33, "r²SCAN+rVV10": 0.4, "optB88-vdW": 0.26, "RPBE": 0.44}, {"member": "θ-CuAl₂(101)", "rev-vdW-DF2": 0.22, "r²SCAN+rVV10": -0.01, "optB88-vdW": 0.24, "RPBE": 0.38}], "agreement": {"margin": 0.05, "all methods but RPBE": {"on_each_member's_sign": {"agree": 10, "disagree": 1, "too_close_to_tell": 5}, "on_each_pair's_order": {"agree": 90, "disagree": 11, "too_close_to_tell": 19}}, "all methods": {"on_each_member's_sign": {"agree": 10, "disagree": 3, "too_close_to_tell": 3}, "on_each_pair's_order": {"agree": 87, "disagree": 15, "too_close_to_tell": 18}}, "r²SCAN+rVV10 against rev-vdW-DF2": {"on_each_member's_sign": {"agree": 13, "disagree": 0, "too_close_to_tell": 3}, "on_each_pair's_order": {"agree": 100, "disagree": 7, "too_close_to_tell": 13}, "mean_difference": -0.035, "mean_absolute_difference_as_percent_of_the_mean_size": 32.5, "mean_absolute_difference_in_changes_between_members_as_percent_of_their_mean_size": 34.6}, "optB88-vdW against rev-vdW-DF2": {"on_each_member's_sign": {"agree": 11, "disagree": 0, "too_close_to_tell": 5}, "on_each_pair's_order": {"agree": 102, "disagree": 3, "too_close_to_tell": 15}, "mean_difference": 0.0256, "mean_absolute_difference_as_percent_of_the_mean_size": 23.7, "mean_absolute_difference_in_changes_between_members_as_percent_of_their_mean_size": 26.4}, "RPBE against rev-vdW-DF2": {"on_each_member's_sign": {"agree": 12, "disagree": 2, "too_close_to_tell": 2}, "on_each_pair's_order": {"agree": 102, "disagree": 3, "too_close_to_tell": 15}, "mean_difference": 0.236, "mean_absolute_difference_as_percent_of_the_mean_size": 77.8, "mean_absolute_difference_in_changes_between_members_as_percent_of_their_mean_size": 26.4}}}, {"quantity": "the barrier, as the rise from the reactants to the highest of them, the top and the products, in eV", "methods_and_checks": ["Plane-wave PAW DFT. rev-vdW-DF2 made the structures and vibrations, from starts that learned potentials proposed, and r²SCAN+rVV10, optB88-vdW and RPBE are single points on those structures. optB88-vdW is close kin to rev-vdW-DF2, so their agreement shows little, and RPBE has no dispersion, so it binds large fragments too weakly. A star marks what is adsorbed. Each fragment is alone in its cell on a clean face, where a film that grows is crowded and rough. Energies are electronic, with no zero-point energy unless they say so. Against 15 barriers of small molecules on Ru, Rh, Ir and NiAl, derived from measurements (three are those of functionals that match molecular beams, one of them RPBE), the mean absolute error was 0.41 eV (46% of the mean size) in rev-vdW-DF2, 0.50 (55%) in r²SCAN+rVV10, 0.35 (39%) in optB88-vdW and 0.16 (18%) in RPBE. On average rev-vdW-DF2 put the 7 from the gas 0.56 eV (77%) too low, the 5 splittings on the surface 0.29 eV (31%) too low and the 3 recombinations 0.28 eV (22%) too high. In rev-vdW-DF2, 29 differences between them of over 0.2 eV (0.87 on average) were 58% off, and 86% had the right sign. So rev-vdW-DF2 missed our pass mark (0.2 eV and 25%, with differences under 50% off and 85% right in sign). RPBE met it. Trends between faces are barely tested. No measured case had a halogen, a precursor or a large ligand, or was on Mo or a silicide."], "members": [{"member": "Al₃Sc(111)", "rev-vdW-DF2": 1.3, "r²SCAN+rVV10": 1.36, "optB88-vdW": 1.37, "RPBE": 1.65}, {"member": "Al₃Ta(110)", "rev-vdW-DF2": 1.66, "r²SCAN+rVV10": 1.74, "optB88-vdW": 1.71, "RPBE": 1.82}, {"member": "Al₃Ti(110)", "rev-vdW-DF2": 1.69, "r²SCAN+rVV10": 1.74, "optB88-vdW": 1.74, "RPBE": 1.89}, {"member": "CoAl(110)", "rev-vdW-DF2": 0.69, "r²SCAN+rVV10": 0.66, "optB88-vdW": 0.81, "RPBE": 0.85}, {"member": "D0₂₃-ZrAl₃(110)", "rev-vdW-DF2": 1.41, "r²SCAN+rVV10": 1.43, "optB88-vdW": 1.46, "RPBE": 1.56}, {"member": "IrAl(110)", "rev-vdW-DF2": 0.74, "r²SCAN+rVV10": 0.67, "optB88-vdW": 0.85, "RPBE": 0.82}, {"member": "NiAl(100)", "rev-vdW-DF2": 1.01, "r²SCAN+rVV10": 1.06, "optB88-vdW": 1.06, "RPBE": 1.2}, {"member": "NiAl(110)", "rev-vdW-DF2": 1.39, "r²SCAN+rVV10": 1.34, "optB88-vdW": 1.5, "RPBE": 1.61}, {"member": "Ni₂Al₃(10-11)", "rev-vdW-DF2": 1.2, "r²SCAN+rVV10": 1.26, "optB88-vdW": 1.24, "RPBE": 1.3}, {"member": "RhAl(110)", "rev-vdW-DF2": 0.92, "r²SCAN+rVV10": 0.92, "optB88-vdW": 1.04, "RPBE": 1.06}, {"member": "RuAl(100)", "rev-vdW-DF2": 1.45, "r²SCAN+rVV10": 1.5, "optB88-vdW": 1.54, "RPBE": 1.74}, {"member": "RuAl(110)", "rev-vdW-DF2": 0.67, "r²SCAN+rVV10": 0.63, "optB88-vdW": 0.79, "RPBE": 0.85}, {"member": "γ-TiAl(110)", "note": "The minimum just after the top lies 0.22 eV below the products apart, so the way back from there is that much higher.", "rev-vdW-DF2": 1.55, "r²SCAN+rVV10": 1.58, "optB88-vdW": 1.62, "RPBE": 1.82}, {"member": "η₂-CuAl(001)", "rev-vdW-DF2": 1.42, "r²SCAN+rVV10": 1.44, "optB88-vdW": 1.47, "RPBE": 1.64}, {"member": "θ-CuAl₂(001)", "rev-vdW-DF2": 1.46, "r²SCAN+rVV10": 1.42, "optB88-vdW": 1.52, "RPBE": 1.63}, {"member": "θ-CuAl₂(101)", "rev-vdW-DF2": 1.62, "r²SCAN+rVV10": 1.52, "optB88-vdW": 1.69, "RPBE": 1.79}], "agreement": {"margin": 0.05, "all methods but RPBE": {"on_each_member's_sign": {"agree": 16, "disagree": 0}, "on_each_pair's_order": {"agree": 100, "disagree": 1, "too_close_to_tell": 19}}, "all methods": {"on_each_member's_sign": {"agree": 16, "disagree": 0}, "on_each_pair's_order": {"agree": 96, "disagree": 2, "too_close_to_tell": 22}}, "r²SCAN+rVV10 against rev-vdW-DF2": {"on_each_member's_sign": {"agree": 16, "disagree": 0}, "on_each_pair's_order": {"agree": 104, "disagree": 1, "too_close_to_tell": 15}, "mean_difference": 0.00563, "mean_absolute_difference_as_percent_of_the_mean_size": 3.7, "mean_absolute_difference_in_changes_between_members_as_percent_of_their_mean_size": 15.7}, "optB88-vdW against rev-vdW-DF2": {"on_each_member's_sign": {"agree": 16, "disagree": 0}, "on_each_pair's_order": {"agree": 104, "disagree": 0, "too_close_to_tell": 16}, "mean_difference": 0.0769, "mean_absolute_difference_as_percent_of_the_mean_size": 6.1, "mean_absolute_difference_in_changes_between_members_as_percent_of_their_mean_size": 8.5}, "RPBE against rev-vdW-DF2": {"on_each_member's_sign": {"agree": 16, "disagree": 0}, "on_each_pair's_order": {"agree": 99, "disagree": 1, "too_close_to_tell": 20}, "mean_difference": 0.191, "mean_absolute_difference_as_percent_of_the_mean_size": 15.1, "mean_absolute_difference_in_changes_between_members_as_percent_of_their_mean_size": 19.3}}}]}